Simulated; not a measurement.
{"formula": "La5MgIr3O16", "space_group": "P-1", "property": "refractive index and optical absorption", "method": {"name": "r²SCAN by independent particles, moved to HSE06's gap, without excitons, local fields, phonons or spin–orbit coupling", "program": "dft", "known_error": "We have no test on magnets, and in our tests on 54 other crystals with direct gaps over 1.2 eV, it missed the refractive index measured below the gap by 3% on average."}, "notes": ["Spin–orbit coupling, which is left out, may change the gap and this spectrum.", "The onsets share the error of HSE06's gap. In our one test on a magnet of a 4d or 5d metal HSE06's gap was about 2 eV wider than the measured one, and in 44 magnetic insulators of 3d metals it missed by 0.7 eV on average.", "The remaining notes are on the crystal's structure and ground state.", "r²SCAN can choose the wrong magnetic order, or give one to a crystal that really has none."], "caution": "Some of these results are doubtful; see the notes after them.", "structure": {"cell": {"a": 5.665, "b": 5.68, "c": 9.987, "alpha": 93.99, "beta": 93.48, "gamma": 91.37}, "sites": [["La", "1a", 0, 0, 0], ["La", "2i", 0.0317, 0.5101, 0.7026], ["La", "2i", 0.4849, 0.9733, 0.2997], ["Mg", "1h", 0.5, 0.5, 0.5], ["Ir", "1b", 0, 0, 0.5], ["Ir", "2i", 0.4476, 0.4474, 0.1117], ["O", "2i", 0.071, 0.0726, 0.6866], ["O", "2i", 0.1961, 0.289, 0.4678], ["O", "2i", 0.2077, 0.6933, 0.1338], ["O", "2i", 0.2287, 0.2236, 0.178], ["O", "2i", 0.2915, 0.8017, 0.4986], ["O", "2i", 0.2988, 0.7842, 0.8652], ["O", "2i", 0.3187, 0.3112, 0.932], ["O", "2i", 0.4641, 0.461, 0.699]], "relaxed_in": "r²SCAN", "starting_structure": "a guess, made by putting other elements into another crystal's structure, and relaxing or resizing it with learned potentials"}, "values": {"refractive_index_at_long_wavelengths": 2.77, "electronic_permittivity": 7.68, "refractive_index_at_589_nm": 2.08, "refractive_index_at_589_nm_by_polarisation": {"at 43° from c": 1.67, "at 44° from b": 2.25, "at 45° from a": 2.28}, "birefringence_at_long_wavelengths": 0.539, "birefringence_at_589_nm": 0.609, "abbe_number": null, "onset_of_direct_absorption_at_1_per_μm_eV": 1.2, "onset_above_band_gap_eV": 0.01, "onset_of_direct_absorption_at_10_per_μm_eV": 1.29, "direct_absorption_at_589_nm_per_μm": 14, "efficiency_of_an_ideal_solar_cell_0.5_μm_thick_by_direct_absorption_percent": 32.0}, "ground_state": {"method": "r²SCAN", "program": "dft", "energy_above_hull_meV_per_atom": 0, "magnetic_order": "antiferromagnetic"}, "notes_on_the_results": {"notes": ["Every transition is moved up by 0.94 eV, which makes the least direct gap 1.19 eV, as in HSE06. That is also its band gap.", "The transition across r²SCAN's least direct gap is forbidden or nearly so: its Kane energy 2|p|²/m is under 0.01 eV. No transition at that point up to 3.0 eV higher has a mean Kane energy of 1 eV. But absorption is strong just above that gap, so the transition across the least direct gap doesn't describe the edge.", "The polarisations' onsets lie close together: their spread, from where one reaches 1 per μm to where all do, is 0.06 eV.", "Up to 8 eV, the mean ε₂, smoothed by 0.1 eV, has peaks of 7.4 at 1.4 eV, 5.8 at 3.4 eV and 6.6 at 7.0 eV.", "Light of 589 nm lies above the direct gap, so the index there is the real part of a complex one, which we haven't tested and which can change fast with the wavelength. The mean index rises by 0.2943 from 656 to 486 nm, for an Abbe number of 3.6, which doesn't count, since the crystal absorbs at or near those wavelengths.", "Sunlight (AM1.5G) offers 40.6 mA/cm² above the band gap of 1.19 eV, of which a film 500 nm thick on a mirror, with no reflection at its front, absorbs 38.9. With only the radiative loss of a perfect absorber with that gap, a film's efficiency would be 32.0%. That is as uncertain as the absorption near the edge.", "The shift exceeds the gap that it corrects, so the strength of the absorption near the edge is uncertain. Where that absorption is strong, the index is uncertain too, even at long wavelengths. In a magnet one shift for all transitions is crude, and those within an ion's own shell, which colour many such crystals, are missing. If p, d or f levels of Ir form a band edge, spin–orbit coupling mixes them, which can brighten a weak or forbidden transition, though not one that parity forbids. r²SCAN misplaces the f levels of La, so the transitions from or to them are unreliable.", "HSE06 can hold up moments and open a false gap in a compound of a 4d or 5d metal that is really a metal, as many ruthenates and molybdates are.", "The remaining notes are on the crystal's structure and ground state.", "Without a U, the gap in r²SCAN of a compound with moments on an open d shell can be several times too narrow.", "The ground state leaves out spin–orbit coupling, which is strong on Ir, and can change or remove the moments, and with them the order and any gap.", "By the formula's charges, its Ir has four 5d electrons, and in an octahedron spin–orbit coupling usually leaves such an ion with no moment (J = 0). So the real crystal may well have no moments on Ir, and no order of them. In our tests K₂OsBr₆ and Ba₂YIrO₆ kept their moments even with the coupling, though both are really non-magnetic (Warzanowski et al., doi:10.1103/PhysRevB.108.125120, 2023; and Hammerath et al., arXiv:1707.06027, 2017).", "A further run with spin–orbit coupling ended with markedly other moments than the ground state's, which may or may not be the coupling's doing."]}, "run_times": {"this_property": ["HSE06 single point with band energies (50 atoms, 12 k-points, bands at 7 k-points, spin-polarised): 1.8 min on 32 vCPUs (AMD EPYC).", "PBEsol+U single point, 7 runs (50 atoms, 4 k-points, spin-polarised): 28 to 41 s each on 4 vCPUs (AMD EPYC), summing to 4.3 min.", "PBEsol+U search for the lowest filling of the orbitals (50 atoms, 4 k-points, spin-polarised, light settings): 9.8 min on 16 vCPUs (AMD EPYC).", "HSE06 single point with band energies (50 atoms, 12 k-points, bands at 7 k-points, spin-polarised): 59 min on 32 vCPUs (AMD EPYC).", "r²SCAN single point with independent-particle optics, 2 runs (50 atoms, 192 k-points, spin-polarised): 4.5 min (1 k-point for the optics, 207 empty bands) and 4.0 h (291 empty bands, k·p interpolation between the k-points) on 32 vCPUs (AMD EPYC).", "Together these used 165 vCPU-hours."]}}